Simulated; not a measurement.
{"formula": "PaNiAs", "space_group": "P-6m2", "property": "electric field gradients and quadrupole couplings", "method": {"name": "r²SCAN", "program": "our DFT code", "known_error": "In our tests on 74 crystals, 83 quadrupole couplings of various elements lay typically 10% from the measured ones, and within 25% four times in five, though small ones can be far off."}, "notes": ["The gradients are for atoms at rest. Vzz is the tensor's principal value of largest size. A coupling is the size of eQVzz/h, for the isotope's tabulated quadrupole moment Q (Stone, IAEA, INDC(NDS)-0833, 2021).", "Spin–orbit coupling is left out, which can move the gradients at and beside Pa. In our tests it moved some heavy elements' by next to nothing, and Bi's in Bi₂Se₃ by over half.", "The gradient at Ni is less sure than the known error says. In our repeats of gradients over 0.3 × 10²¹ V/m² that passed our other checks, our DFT code's and VASP's sizes differed by over a quarter at 17 of 48 sites of Ni and 12 of 44 of Ir, against 4% of all others.", "The remaining notes are on the crystal's structure and ground state.", "Few compounds of Pa have been made, so a missing competing phase is likelier than usual.", "DFT can miss strong correlation in the 5f bands of protactinium, so the real states at the Fermi level may be quite different."], "caution": "Some of these results are doubtful; see the notes after them.", "values": {"sites": {"Pa": {"Vzz_1e21_V_per_m2": null}, "Ni": {"Vzz_1e21_V_per_m2": -0.66, "asymmetry": 0.0, "isotope": "61Ni", "quadrupole_coupling_size_MHz": 2.57, "highest_NQR_line_MHz": 1.28}, "As": {"Vzz_1e21_V_per_m2": -3.26, "asymmetry": 0.0, "Vzz_axis": "along c", "isotope": "75As", "quadrupole_coupling_size_MHz": 24.5, "highest_NQR_line_MHz": 12.3}}}, "structure": {"cell": {"a": 3.99, "c": 3.917}, "sites": [["Pa", "1a", 0, 0, 0], ["Ni", "1d", "1/3", "2/3", 0.5], ["As", "1f", "2/3", "1/3", 0.5]], "relaxed_in": "r²SCAN", "starting_structure": "a calculated one from the Open Quantum Materials Database"}, "ground_state": {"method": "r²SCAN", "program": "our DFT code", "energy_above_hull_meV_per_atom": 0, "magnetic_order": "none"}, "notes_on_the_results": {"notes": ["In 10²¹ V/m², Vzz comes out as +11.1 (asymmetry 0.00) at Pa. That isn't given as a value, since the f shell may be partly filled, and this calculation can't be relied on for which of its orbitals are filled.", "By Löwdin's projections, As's p orbital along the axis of Vzz holds 1.24 electrons, and the two across it 1.20 each on average. These counts move charge from anions to cations, so they compare only between sites with like neighbours, and to about 0.03 electron. In our tests an imbalance of under 0.2 electron followed the gradient poorly.", "At Ni, a coarser mesh of k-points may change the gradient by up to a quarter, or by 0.04 × 10²¹ V/m² where it is small.", "The remaining notes are on the crystal's structure and ground state.", "The ground state's bands, in r²SCAN, touch or overlap only slightly, and that functional can close a real gap.", "Spin–orbit coupling takes the ground state's density of states at the Fermi level from 0.19 to 0.26 per eV per atom."]}, "run_times": {"this_property": ["Our DFT code, r²SCAN single point with electric field gradients (3 atoms, 22,736 k-points): 53 s on 16 vCPUs (Intel Xeon).", "Our DFT code, r²SCAN single point with electric field gradients (3 atoms, 21×21×21 k-mesh): 1.8 min on 4 vCPUs (Intel Xeon).", "Our DFT code, r²SCAN single point (3 atoms, 17×17×17 k-mesh): 33 s on 4 vCPUs (Intel Xeon).", "Together these used 23 vCPU-minutes."]}}